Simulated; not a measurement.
{"title": "A matched pair for the selective deposition of In₂O₃: InCp, with no inhibitor, on Mo(110) and on Al₂O₃", "precursor": "InCp [(cyclopentadienyl)indium]", "series": ["Selective deposition: each precursor, with no inhibitor, on two surfaces. The first is bare Mo(110), and the second is amorphous Al₂O₃ with 7.2 OH per nm²"], "method": "Plane-wave PAW DFT, on periodic slabs. Learned potentials quenched any glass and proposed the poses and paths, and r²SCAN+rVV10 refined the lowest, so it gives the structures, bond lengths and charges. The other functionals' energies are single points on those structures, with hybrids only where the slab has a gap. A lower pose or path may exist, and only a few sorts of first reaction were searched.", "known_errors": "Such calculations failed our test of whether they predict a measured selectivity. A kinetic rule, which we fixed beforehand, turned their energies into a call of growth on one surface, on the other, or with no selectivity. It was right for 22 of 50 published cases (44%), where always saying “no selectivity” is right for 25. Of the 25 selective cases it got 6 and had 3 backwards, and it called 9 of the other 25 selective. Where all the functionals agreed it was right for 19 of 38. On 24 further cases it got 11, as does that same guess. This tests the slabs, the energies and that rule together, and says nothing of any one energy's accuracy. The simpler comparisons of rates that are given here weren't tested themselves, and neither they nor the methods' agreement should be read as a forecast of whether or where a film grows. Each surface is one small, ideal patch, which is taken to stay as it is. A rate is that of the most reactive site that was found, however scarce, so a face with few such sites can seem as reactive as one with many. Steps, grain boundaries, dirt, later reactions, the precursor's decomposition in the gas and the growth of nuclei are left out, so a ratio of first steps' rates isn't a film's selectivity. This method's transition states missed our check against measurements: r²SCAN+rVV10 put 18 of 19, mostly of small molecules on silicon and metals, lower against the gas than experiments do, and was off by 0.38 eV on average (76% of their mean size, or 3.7 decades in a rate at 250 °C), and rev-vdW-DF2 by 0.30 eV (59%). A second check judged r²SCAN+rVV10's mean errors by pass marks that we fixed beforehand. Its measurements are mostly of small molecules, and its desorptions mostly of weakly bound ones, near 200 K. The 55 free-energy barriers to desorption from metals were 22% off, mostly too high, which passes, but is no better than guessing one value for all (rev-vdW-DF2 was 30% off, mostly too low, and misses). Without Au and Ag r²SCAN+rVV10's error is 32%, which would miss. The 31 on bare oxides and graphite were 18% off, which passes (rev-vdW-DF2 was 29% off, and misses). The 20 prefactors of desorption were 1.5 decades off, mostly too high, which only just passes, but is no better than guessing one value for all. The 16 free-energy barriers to a first reaction on metals were 26% off, mostly too low, which misses (rev-vdW-DF2 was 26% off, mostly too low, and misses). The 14 free-energy barriers to a layer's decomposition on metals were 51% off, mostly too high, which misses, and is no better than guessing one value for all (rev-vdW-DF2 was 50% off, and misses). The worst was four times too high, in a perfect layer that left its fragments no free site, and 3 more layers gave no value. The 10 chances that a precursor reacts at a collision were 4.2 decades off, too high in 8, which misses, and is no better than guessing one value for all (rev-vdW-DF2 was 4.0 decades off, too high in 8, and misses). About half of those references are our estimates from the dose that saturates a face, whereas the calculation is for its best site. The 12 chances that H₂ or CH₄ reacts at a collision with a metal were 1.6 decades off, too high in 12, which passes (rev-vdW-DF2 was 1.0 decades off, too high in 10, and passes). The 43 full layers' densities were 27% off, which misses. On metals the outcome was right for 42 of 43 molecules that react on heating, and 18 of 27 that leave whole, which misses. Another 5 of its slowest cases hadn't ended. No rate was checked for a precursor of Mo, Ru or Hf, on a native oxide, or for any precursor on a layer. The Al₂O₃ slab isn't in its lowest form. The values here count from the slab as it was prepared, unless they say otherwise.", "definitions": "Energies are electronic ones, in eV, with no zero-point term. A binding energy, a top and a reaction energy count from the surface and the molecule apart, and are negative where they lie lower. A reaction's top is its highest saddle, or what stands in for one, and its products may lie higher still. Its barrier is that top above the whole molecule's bound state, as it's given. No barrier was searched between that state and the gas or a path's start, so the desorption barrier is taken as the binding's size. A reaction's values are those of the site where its path was followed, and its product may lie lower at another. A table of the fastest reaction's rates takes each method's own fastest at each temperature. A star marks what is bound to the surface, and ·H a molecule or ligand that has taken up a hydrogen.", "rates": {"about": "Rates are by transition-state theory, from each named method's energies on r²SCAN+rVV10's structures, with a value for each temperature. The spread is the range of the methods' logarithms. rev-vdW-DF2 and optB88-vdW are close kin, so their agreement shows little. Gases are ideal, with their translation, rigid rotation, symmetry number and spin. Calculated vibrations are r²SCAN+rVV10's harmonic ones, of the whole molecule and of the surface's light atoms that it engages. A small imaginary one counts as real, and any under 50 cm⁻¹ is raised to that. Estimated vibrations come from a rule of ours, which turns a gas's rigid motions into soft vibrations and is fitted to calculated ones, so their prefactors are only typical ones. On 919 calculated states, most of them outside that fit, it misses the free energy's thermal part by 12% on average (about 13-fold in a rate at 280 °C), and by far more with bulky ligands, so it's shifted to match a like calculated state where there is one. Every site is taken to cover 0.2 nm², to match the calculated one, to ignore its neighbours and to trap each molecule that strikes it while it's empty. Desorption follows from that by detailed balance. “At once” marks a constant over kT/h, about 10¹³ s⁻¹, where this theory fails and no spread is given. A reaction's rate is how fast an unreacted site is converted for good, if that were its only reaction. A product can fall back until its by-product leaves, or until a further step uses it up, which is assumed to take a second. Only the time that a site spends unreacted is counted, so a rate can exceed that step's. An H atom that splits off an arriving molecule on a metal is assumed not to return. The rate includes the wait for a molecule, so it can't exceed the collisions, and methods that all reach that limit may still differ on the barrier. Tunnelling, other conformers and a weakly bound molecule's free gliding are left out, so the spread isn't the whole error. These are single steps on an ideal face, and not rates of growth.", "celsius": [150, 250, 350], "pressures_Pa": {"precursor": 10}}, "surfaces": {"Mo(110)": {"is": "bare Mo(110)", "work_function_eV": {"r²SCAN+rVV10": 4.74}}, "Al₂O₃": {"is": "amorphous Al₂O₃ with 7.2 OH per nm²", "note": "This is one patch of 1.1 nm² of one glass, whose sites differ from each other and from other patches'.", "slab's_band_edges_from_the_vacuum_eV": {"r²SCAN+rVV10": {"highest_filled": -6.72, "lowest_empty": -2.14}, "HSE06-D3(BJ)": {"highest_filled": -7.6, "lowest_empty": -1.92}}}}, "precursor_on_the_clean_surfaces": {"Mo(110)": {"cell": "1.12 nm², 64 atoms before the gas, 3×3 k-points and 510 eV", "doubts": ["Some of these results are doubtful; see the notes after them."], "whole_molecule": {"held_by": "4 bonds between its In and the face's Mo, 5 bonds between its C and the face's Mo and 1 bond between its H and the face's Mo", "shortest_distances_Å": {"its In to the face's Mo": 2.8, "its C to the face's Mo": 2.32, "its H to the face's Mo": 2.01}, "its_most_stretched_bond": "In–C, by 48%", "bader_charge_of_the_bound_molecule_e": -0.6, "binding_energy_eV": {"r²SCAN+rVV10": -2.71, "rev-vdW-DF2": -2.35, "optB88-vdW": -2.24, "spread": "0.47 eV (17%)"}, "vibrations": "calculated", "desorption": {"log10_prefactor_per_second_at_250_C": 17.1, "log10_rate_constant_per_second": {"r²SCAN+rVV10": [-15.2, -9.0, -4.8], "rev-vdW-DF2": [-10.8, -5.5, -1.8], "optB88-vdW": [-9.6, -4.4, -1.0], "spread": [5.6, 4.6, 3.8]}}}, "fastest_reaction_by_r²SCAN+rVV10_at_250_C": {"equation": "InCp → In* + C₅H₅*", "doubts": ["Some of these results are doubtful; see the notes after them."], "sort": "scission of its In–C₅H₅ bond", "lengths_at_its_top_Å": {"In–C, parting": 2.79}, "bader_charge_of_the_gas's_atoms_at_its_end_e": -1.04, "top_eV": {"r²SCAN+rVV10": -2.59, "rev-vdW-DF2": -2.3, "optB88-vdW": -2.23, "spread": "0.36 eV (14%)"}, "vibrations": "calculated", "log10_prefactor_per_second_at_250_C": 12.8, "notes_on_the_results": {"doubts": ["One of its bonds parts where no saddle was located, so its saddle is that of another stage."]}}, "log10_rate_of_the_fastest_reaction_per_site_per_second": {"r²SCAN+rVV10": [4.3, 4.2, 4.2], "rev-vdW-DF2": [4.3, 4.2, 4.2], "optB88-vdW": [4.3, 4.2, 4.2], "spread": [0.0, 0.0, 0.0]}, "other_reactions": [{"equation": "InCp → C₅H₄In* + H*, by C–H scission", "r²SCAN+rVV10": {"top_eV": -2.38}}], "notes_on_the_results": {"doubts": ["The bound molecule has a bond far longer than in the gas (In–C, by 48%), so it's only loosely called whole. Its binding, and the barriers that count from it, are those of a molecule that has already opened or partly come apart."]}}}, "comparison": {"about": "These are calculated steps on ideal slabs, and no forecast of whether or where a film grows, even where the methods agree. A rule that we built on such steps called 22 of 50 published cases of selective deposition rightly (44%), where always saying “no selectivity” gets 25. What follows comes from the same states as the rates above. The precursor's uptake is how often an empty site gains it for at least a second. Where the bound molecule stays that long, every collision is assumed to count, less any that a calculated saddle before that state turns back. Otherwise it's the collisions times the chance of its likeliest reaction that leaves its central atom there. It has a range where a product can fall back or carry that atom off, or where the whole molecule, if it ignored its neighbours, would fill most sites but leaves within a second, as the further step that uses that state up takes a second or no time. Where r²SCAN+rVV10 has a by-product leave within that second, its calculated exit is the further step, and gives no range.", "log10_of_the_precursor's_uptake_on_Mo(110)_over_that_on_Al₂O₃": {"r²SCAN+rVV10": [1.6, 2.0, 2.3], "rev-vdW-DF2": [2.8, 3.0, 3.1], "optB88-vdW": [0.3, 0.8, 1.2], "spread": [2.5, 2.2, 1.9]}, "at_250_C": "By r²SCAN+rVV10, on Mo(110) the precursor binds by 2.7 eV and stays, and is assumed to be taken up at every collision, which is an upper limit, as any barrier on its way in is left out. On Mo(110) its bound state already has a bond far longer than in the gas, and so is partly reacted. On Al₂O₃ the precursor is taken up by reacting (O–H* + InCp → O–In* + CpH), at about 10^2 s⁻¹. Its calculated uptake is at least tenfold faster on Mo(110) by r²SCAN+rVV10 and rev-vdW-DF2, but within tenfold on the two by optB88-vdW. It's over 1 s⁻¹ on both by all 3 methods."}, "run_times": {"about": "Measured hours of all the calculations that this pair draws on, most of which other records share. A card is a GPU.", "programs": ["dft", "dft", "PET-MAD-S 1.6.0", "simple-dftd3 1.7"], "r²SCAN+rVV10": {"core_hours": 459.89}, "rev-vdW-DF2": {"core_hours": 21.36}, "optB88-vdW": {"core_hours": 26.51}, "HSE06-D3(BJ)": {"core_hours": 11.68}, "ωB97M-V": {"core_hours": 33.94, "card_hours": 0.01}, "searches, and other runs": {"core_hours": 122.15, "card_hours": 0.06}}}